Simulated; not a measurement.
{"formula": "BaSrCa2Se4", "space_group": "P2/m", "property": "surface energy and band edges", "of": {"face": "(1 1 1)", "termination": "BaSrCa2Se4, with BaSrCa2Se4 at 3.09 Å beneath it as cut"}, "method": {"name": "r²SCAN+rVV10 on a slab, with HSE06 for the band edges that are marked so", "program": "dft", "known_error": "In our tests on ten faces, ionisation energies were on average 0.4 eV off in HSE06 and 0.8 in r²SCAN, and up to 1.1 and 1.7 too low (MgO), and seven faces' affinities 0.3 and 0.4 eV off on average, and up to 0.9 and 1.2; the surface energy is untested."}, "notes": ["The cut breaks 5.2 Ca–Se (2.98 to 3.04 Å), 2.6 Ba–Se (3.20 Å) and 2.6 Sr–Se (3.14 Å) bonds per nm², for the two new faces together.", "The slab is bare and stoichiometric. A learned potential (PET-OMat) chose its cut and starting positions, from which r²SCAN+rVV10 relaxed it, with its middle held. A reconstruction may have been missed.", "The remaining notes are on the crystal's structure and ground state.", "The gap in r²SCAN+rVV10 is typically 20 to 30% too narrow, by our tests."], "values": {"surface_energy_J_per_m2": 0.49, "ionisation_energy_eV": 4.7, "electron_affinity_eV": 2.38, "ionisation_energy_hse06_eV": 4.96, "electron_affinity_hse06_eV": 2.15, "gap_at_face_eV": 2.32, "tensile_surface_stress_averaged_over_directions_N_per_m": 0.9, "outer_atoms_move_out_from_slab_middle_A": {"Se": {"least": -0.05, "greatest": 0.09}, "Ba": 0.16, "Sr": -0.09, "Ca": -0.17}}, "structure": {"cell": {"a": 7.554, "b": 4.358, "c": 7.575, "beta": 109.39}, "sites": [["Ba", "1a", 0, 0, 0], ["Sr", "1e", 0.5, 0.5, 0], ["Ca", "1f", 0, 0.5, 0.5], ["Ca", "1g", 0.5, 0, 0.5], ["Se", "2m", 0.2505, 0, 0.7324], ["Se", "2n", 0.264, 0.5, 0.2727]], "relaxed_in": "r²SCAN+rVV10", "starting_structure": "a calculated one from the Alexandria database", "slab": {"atoms": 48, "thickness_A": 18.5, "surface_cell": {"a": 8.72, "b": 8.74, "gamma": 90.0}}}, "ground_state": {"method": "r²SCAN+rVV10", "program": "dft", "energy_above_hull_meV_per_atom": 34, "magnetic_order": "none"}, "run_times": {"this_property": ["The learned potential PET-OMat, first guess at the structure, which DFT may not use (8 atoms): 8 s on 4 vCPUs (Intel Xeon).", "The learned potential PET-OMat, screening and relaxations of candidate slabs, 3 runs (at most 128 atoms): from 38 s (1 face) to 2.3 min (14 faces) on 16 vCPUs (AMD EPYC), summing to 4.0 min.", "r²SCAN+rVV10 relaxation in a fixed cell, 6 runs (cell with vacuum): from 18 s (32 atoms, 4 k-points, 4 steps) to 53 s (64 atoms, 4 k-points, 5 steps) on 16 vCPUs (AMD EPYC), summing to 3.1 min.", "r²SCAN+rVV10 single point, 9 runs (cell with vacuum): from 12 s (40 atoms, 2 k-points) to 44 s (64 atoms, 6 k-points) on 16 vCPUs, summing to 3.4 min.", "r²SCAN+rVV10 single point, 4 runs: from 10 s (8 atoms, 60 k-points) to 21 s (24 atoms, 6 k-points, cell with vacuum) on 4 vCPUs (AMD EPYC), summing to 59 s.", "r²SCAN+rVV10 single point with band energies, 3 runs (cell with vacuum): from 57 s (32 atoms, 15 k-points, bands at 26 k-points) to 2.2 min (64 atoms, 6 k-points, bands at 17 k-points) on 16 vCPUs (AMD EPYC), summing to 4.5 min.", "r²SCAN+rVV10 single point with band energies, 2 runs (8 atoms, bands at 1 k-point): 9 s (48 k-points) and 9 s (45 k-points) on 4 vCPUs (AMD EPYC).", "HSE06 single point with band energies (8 atoms, 48 k-points, bands at 1 k-point): 14 s on 16 vCPUs (AMD EPYC).", "HSE06 single point, 3 runs (cell with vacuum): from 45 s (24 atoms, 6 k-points) to 69 s (32 atoms, 4 k-points) on 16 vCPUs (AMD EPYC), summing to 2.9 min.", "Together these used 4.9 vCPU-hours.", "These runs were for 3 cuts of its faces together."]}}